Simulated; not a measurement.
{"material": "amorphous Si₃₃Te₄₉Se₁₈", "nominal_atomic_percent": {"Se": 18.0, "Si": 33.0, "Te": 49.0}, "how_its_cells_were_made": "A learned potential (a NEP) cooled 6 melts of about 100 atoms (starting temperature 1200 K) at 0.7 K/ps, under 0.3 GPa, and another, PET-MAD, annealed them. VASP, in r²SCAN+rVV10 without spin, then relaxed each glass's atoms and volume at 0 K. The melts were cooled under a load, which was chosen to bring six trial glasses near their measured densities. So fast a quench leaves more disorder than a real glass has, and the composition may really crystallise or unmix.", "cell": "Number 1 of 6. One cell's values scatter about the glass's.", "atoms_in_the_cell": {"Se": 18, "Si": 33, "Te": 49}, "structure": {"method": "A learned potential's quench, last relaxed in r²SCAN+rVV10 by our DFT code.", "cubic_cell_side_angstrom": 15.377, "positions_angstrom": {"Se": [[10.49, 4.18, 2.68], [7.87, 13.51, 1.84], [3.64, 14.21, 1.82], [12.62, 8.56, 11.04], [9.72, 12.47, 13.9], [4.15, 11.13, 0.22], [5.67, 1.77, 11.32], [5.25, 11.58, 3.98], [5.28, 3.44, 15.29], [2.27, 2.48, 9.59], [8.83, 5.71, 5.65], [10.74, 14.57, 8.72], [4.11, 14.22, 13.31], [0.87, 4.51, 7.18], [0.52, 7.24, 4.59], [11.08, 3.16, 14.59], [1.86, 11.04, 3.21], [1.04, 13.23, 14.71]], "Si": [[0.7, 3.5, 3.59], [9.23, 5.91, 3.41], [7.51, 3.14, 11.06], [8.76, 3.06, 14.63], [14.14, 7.16, 11.98], [7.32, 11.2, 10.48], [2.64, 6.36, 4.43], [3.49, 10.2, 4.58], [13.75, 14.05, 4.95], [11.76, 0.12, 6.85], [6.69, 13.89, 8.74], [9.29, 12.08, 0.75], [8.65, 0.24, 1.41], [12.02, 12.57, 13.66], [1.87, 14.72, 13.22], [10.29, 7.91, 2.82], [12.39, 14.24, 1.45], [5.73, 5.08, 13.76], [3.75, 12.0, 2.33], [0.93, 1.61, 11.23], [8.21, 10.61, 8.38], [11.54, 4.77, 13.05], [7.85, 4.43, 12.95], [4.22, 3.33, 10.49], [9.37, 1.0, 8.56], [2.93, 5.25, 6.49], [12.57, 5.03, 3.19], [15.31, 5.07, 5.19], [13.6, 10.48, 11.9], [9.19, 7.89, 6.28], [3.29, 13.2, 15.17], [5.11, 4.43, 8.6], [7.29, 3.54, 1.08]], "Te": [[5.57, 7.5, 14.46], [0.81, 14.46, 10.93], [7.55, 4.74, 9.12], [7.96, 13.58, 10.92], [3.81, 6.58, 8.46], [13.38, 6.08, 14.13], [11.55, 11.87, 1.87], [12.89, 4.82, 5.67], [12.76, 7.51, 2.63], [9.57, 6.14, 12.28], [14.21, 0.71, 6.38], [2.77, 10.11, 6.96], [0.93, 8.33, 12.64], [9.58, 1.72, 10.98], [4.61, 3.38, 6.37], [8.32, 9.63, 12.14], [4.8, 10.9, 10.45], [12.88, 14.79, 14.41], [3.75, 5.16, 12.18], [2.74, 4.68, 2.58], [1.59, 1.84, 13.63], [6.98, 0.8, 7.75], [10.94, 0.77, 2.25], [12.25, 12.46, 11.16], [4.52, 7.98, 4.01], [14.62, 14.47, 2.59], [1.52, 12.54, 7.14], [1.5, 1.35, 4.42], [0.58, 10.49, 10.97], [13.83, 1.4, 10.81], [11.26, 13.71, 5.15], [8.17, 0.63, 14.34], [7.14, 8.48, 7.64], [14.75, 5.36, 10.35], [7.73, 10.12, 0.8], [10.51, 2.36, 6.83], [11.23, 7.89, 7.73], [6.15, 7.95, 11.76], [10.74, 10.56, 8.14], [7.22, 1.76, 2.84], [9.26, 9.56, 4.39], [14.13, 3.54, 1.9], [7.03, 5.77, 2.17], [14.35, 11.92, 6.17], [9.87, 8.46, 0.41], [4.29, 13.45, 9.33], [12.38, 3.91, 10.6], [13.37, 10.58, 14.4], [7.63, 12.52, 6.85]]}}, "density": {"method": "The volume that VASP's r²SCAN+rVV10 gave after the learned potential's quench.", "known_error": "It was about 4% under the measured density in 32 chalcogenide glasses and films.", "g_per_cm3": 3.93}, "thermal_conductivity": {"method": "Calculated by the harmonic theory of Allen and Feldman, in r²SCAN+rVV10 without spin, by our plane-wave PAW DFT code. That relaxed the cell's atoms again at its volume, to 0.003 eV/Å, and found its force constants by perturbation theory, at 300 eV and Γ. They were interpolated to 4×4×4 wavevectors, with the long-ranged forces of the Born charges. A mode's diffusivity sums its couplings to the others by the heat flux, and we gave that sum's delta function a Gaussian's standard deviation of 0.38 meV, which is four spacings of the lower half of the modes. The modes have Bose–Einstein statistics, and the structure is frozen at every temperature. Anharmonicity, the long free paths of sound waves, any electrons' heat and a film's interfaces are left out.", "known_error": "It usually reads low, and it failed its check on changes. For about 35 chalcogenide glasses and films at room temperature, it gave a median of about 0.75 of the measured value, and 0.6 to 1.15 for eight in ten. Most bulk selenides read about 0.7, as did Ge₂Sb₂Te₅, the best-measured film, while one laboratory's films and two Te-rich glasses mostly read high. It followed the changes among bulk Ge–Ga–Se glasses, but among like tellurides it did worse than assuming none. Other temperatures are unchecked, and many such glasses soften or crystallise below 600 K.", "at_300_k_w_per_m_k": 0.102, "along_x_y_and_z_at_300_k_w_per_m_k": [0.087, 0.113, 0.107], "by_temperature_w_per_m_k": {"100 K": 0.0892, "150 K": 0.0953, "200 K": 0.0989, "250 K": 0.101, "300 K": 0.102, "400 K": 0.104, "500 K": 0.105, "600 K": 0.105}}, "dielectric_response": {"method": "Perturbation theory in r²SCAN+rVV10 by our DFT code, on one shifted k-point, with the ions' part from the harmonic modes at Γ. One soft mode can dominate that part in a cell.", "known_error": "These weren't checked against measurements, and defect levels in a quenched cell's gap can inflate them. In 99 chalcogenide cells the electronic constant was a median 6% above that of a method in VASP, and the static one 9%.", "electronic_dielectric_constant": 6.54, "static_dielectric_constant": 8.59, "mean_born_charges_e": {"Se": -1.32, "Si": 1.77, "Te": -0.7}}, "run_times": ["r²SCAN+rVV10 relaxation, perturbation theory with a field and Allen–Feldman sums in our DFT code (100 atoms): 2,330 s on 16 vCPUs (AMD EPYC)."]}